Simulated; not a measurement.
{"formula": "TbVO2(SeO3)2", "space_group": "P2_1/m", "property": "relaxed structure and formation energy", "method": {"name": "r²SCAN", "program": "our DFT code", "known_error": "On compounds of trivalent lanthanides with 4f in the core in our tests, it missed measured volumes by 1.5% and five formation enthalpies by 0.1 eV per atom on average. Its competing phases and elements may have used any of our builds. Put on one zero, their energies agreed within 0.13 meV per atom in nine of ten, but about one magnetic run in fifty ended in another state."}, "notes": ["The hull is built from a list of measured and predicted phases of these elements, in the same method. Most of those were relaxed by a learned potential and then loosely by DFT, which in a few left the potential's cell as it was.", "A label such as Tb1 counts that element's sites, in the structure's order.", "Our list of phases has no other structure of this formula, so none was compared.", "Tb is calculated as trivalent, with its 4f electrons held in the core, so their moment and levels are left out. Its PAW file is pslibrary's, regenerated with an added f projector that was set by agreement with VASP.", "Holding 4f in the core leaves false steps in formation energy from one lanthanide to the next. In our tests against measurement, and relative to La₂O₃, the sesquioxides in plain r²SCAN are bound too weakly by 0.4 eV for each Pr, 0.25 for Nd and 0.1 for Sm, and too strongly by up to 0.1 for Tb to Er and 0.2 for Tm. Gd's and Lu's, with 4f in the valence, are 0.15 and 0.2 too weak on that scale. The steps are smaller in alloys. The energy above the hull mostly cancels these steps. A frozen 4f shell overstates the lanthanides' contraction. In our r²SCAN tests against measured cells, insulators' volumes were typically 2% too large with Pr or Nd and 1 to 2% too small with Dy to Tm, against 0.5% too large with Y, La or Lu. Tb's filled 4f level can really lie above the anions' bands, and narrow the gap greatly. Tb₂O₃'s measured optical gap is 3.8 eV (quoted by Gillen et al., arXiv:1208.0503), while in our test HSE06 gave 5.1 with Tb's 4f shell frozen.", "The gap in r²SCAN is typically 20 to 30% too narrow, by our tests."], "values": {"formation_energy_eV_per_atom": -2.016, "energy_above_hull_meV_per_atom": 0, "band_gap_eV": 1.87, "gap_is_direct": true, "least_direct_gap_eV": 1.87, "density_g_per_cm3": 5.25, "volume_Å3_per_atom": 13.07, "magnetic_order_without_4f_moments": "none", "dimensions_of_bonding": 3, "is_polar": false, "nearest_neighbours_Å": {"V–O": 1.62, "Se–O": 1.67, "Tb–O": 2.26}, "neighbours": {"Tb1 and Tb2": "9 O at 2.26 to 2.65 Å", "V": "5 O (1 at 1.62 and 4 at 1.82 to 1.94 Å) [VO₅ square pyramid; 1 more O at 2.54 Å]", "Se1, Se2, Se3 and Se4": "3 O at 1.67 to 1.74 Å [SeO₃ trigonal pyramid]", "O1": "2 V at 1.82 Å (133° apart)", "O2": "1 Se at 1.69 Å and 2 Tb at 2.27 and 2.55 Å", "O3": "2 V at 1.83 Å (160° apart)", "O4 and O10": "1 Se at 1.71 Å and 2 Tb at 2.29 to 2.47 Å", "O5 and O6": "1 Se at 1.67 Å and 1 Tb at 2.26 to 2.28 Å", "O7": "1 Se at 1.73 Å and 3 Tb (1 at 2.34, 1 at 2.60 and 1 at 2.65 Å)", "O8 and O9": "1 Se at 1.73 to 1.74 Å and 1 V at 1.94 Å (Se–O–V 126 to 132°)", "O11": "1 V at 1.62 Å and 1 Tb at 2.59 Å"}, "shortest_distances_of_other_pairs_Å": {"V–V": 3.34}, "lowest_mixture_of_other_formulas": [{"formula": "Tb2(SeO3)3", "space_group": "P-1", "share_of_atoms": 0.467, "formation_energy_eV_per_atom": -2.048, "structure_is_by_analogy": true}, {"formula": "V2O3(SeO3)2", "space_group": "P2_1/c", "share_of_atoms": 0.433, "formation_energy_eV_per_atom": -1.676, "structure_is_from": "the Materials Project"}, {"formula": "TbVO4", "space_group": "I4_1/amd", "share_of_atoms": 0.1, "formation_energy_eV_per_atom": -3.31, "structure_is_from": "the Materials Project"}], "energy_above_that_mixture_meV_per_atom": -3}, "measured": ["Measured at an unlisted temperature: a = 6.677 Å, b = 7.089 Å, c = 13.323 Å and β = 91.01° (Li et al., Dalton Transactions, 2010; COD 7026893). The relaxed volume is 0.5% smaller. In the measured cell, the relaxed fractional coordinates put every atom within 0.16 Å of its measured place.", "Measured: volume 13.14 Å³/atom (293 K, diffraction)."], "structure": {"cell": {"a": 6.686, "b": 6.943, "c": 13.512, "beta": 90.96}, "sites": [["Tb", "2e", 0.0775, 0.25, 0.0658], ["Tb", "2e", 0.6314, 0.25, 0.8638], ["V", "4f", 0.3784, 0.0092, 0.6187], ["Se", "2e", 0.0378, 0.25, 0.3464], ["Se", "2e", 0.1129, 0.25, 0.84], ["Se", "2e", 0.5481, 0.25, 0.1339], ["Se", "2e", 0.7982, 0.25, 0.594], ["O", "2e", 0.3067, 0.25, 0.5773], ["O", "2e", 0.3118, 0.25, 0.9189], ["O", "2e", 0.5758, 0.25, 0.3843], ["O", "2e", 0.7114, 0.25, 0.0378], ["O", "2e", 0.7962, 0.25, 0.7177], ["O", "2e", 0.9827, 0.25, 0.2257], ["O", "4f", 0.0231, 0.577, 0.0984], ["O", "4f", 0.0962, 0.5541, 0.6116], ["O", "4f", 0.3573, 0.5552, 0.4336], ["O", "4f", 0.3787, 0.0739, 0.1031], ["O", "4f", 0.4214, 0.059, 0.7341]], "relaxed_in": "r²SCAN", "before_relaxation": {"source": "a measured one from the Crystallography Open Database", "space_group": "P2_1/m", "cell": {"a": 6.677, "b": 7.089, "c": 13.323, "beta": 91.01}, "sites": [["Tb", "2e", 0.0758, 0.25, 0.069], ["Tb", "2e", 0.6266, 0.25, 0.8654], ["V", "4f", 0.371, 0.0085, 0.6121], ["Se", "2e", 0.04, 0.25, 0.3504], ["Se", "2e", 0.1078, 0.25, 0.8393], ["Se", "2e", 0.5466, 0.25, 0.1394], ["Se", "2e", 0.7955, 0.25, 0.5916], ["O", "2e", 0.2914, 0.25, 0.5679], ["O", "2e", 0.3073, 0.25, 0.9188], ["O", "2e", 0.5638, 0.25, 0.3792], ["O", "2e", 0.7077, 0.25, 0.0422], ["O", "2e", 0.7865, 0.25, 0.7163], ["O", "2e", 0.9795, 0.25, 0.2287], ["O", "4f", 0.0253, 0.5796, 0.1001], ["O", "4f", 0.0931, 0.5616, 0.6061], ["O", "4f", 0.3607, 0.5619, 0.4392], ["O", "4f", 0.3798, 0.0743, 0.1086], ["O", "4f", 0.41, 0.0646, 0.7293]]}}, "notes_on_the_results": {"notes": ["DFT reaches this structure both by itself and after a learned potential has taken the relaxation's first steps. No distortion of lower symmetry was looked for, except any that an order of spins or orbitals brings, so the crystal may be unstable against one.", "Through its 9 O, Tb1 shares faces with 1 Tb and 1 Se, edges with 4 Tb and 1 Se, and corners with 1 Tb and 4 Se. Through its 9 O, Tb2 shares a face with 1 Tb, edges with 2 Tb and 1 Se, and corners with 1 Tb, 2 V and 5 Se. Through its 5 O, V shares corners with 1 Tb, 2 V (V–O–V 133 to 160°) and 2 Se. Through their 3 O, Se1 and Se4 each share corners with 1 Tb and 2 V. Through its 3 O, Se2 shares a face with 1 Tb, an edge with 1 Tb, and corners with 3 Tb. Through its 3 O, Se3 shares an edge with 1 Tb, and corners with 4 Tb.", "The strongest bonds, judged by their lengths, form a three-dimensional network only if contacts that aren't among the listed neighbours are counted too, of which the shortest is V–O at 2.54 Å.", "The formation energy is relative to hcp Tb (taken without spin, though weak 5d moments would lower that metal by about 20 meV per atom in r²SCAN with 4f frozen), bcc V, trigonal Se and O₂ molecules.", "The relaxed crystal is itself among the listed phases, one from the Materials Project, and the Materials Project or the COD lists a sample in its space group.", "No moments survive from a start with parallel spins.", "The band gap is direct, at the zone-boundary point k = (0.5, 0, −0.5). The conduction bands are as low at the zone-boundary point k = (0, 0, 0.5), to within 0.01 eV. Here k is in the reciprocal axes of the conventional cell."]}, "run_times": {"relaxation_and_ground_state": ["The learned potential PET-OMat, first guess at the structure, which DFT may not use (48 atoms): 12 s on 4 vCPUs (Intel Xeon).", "Our DFT code, r²SCAN single point, 3 runs (48 atoms): from 16 s to 26 s (both of those: 18 k-points, spin-polarised) on 16 vCPUs (AMD EPYC), summing to 66 s.", "Our DFT code, r²SCAN relaxation, 2 runs (48 atoms): 15 s (12 k-points, 6 steps) and 23 s (18 k-points, 10 steps) on 16 vCPUs (AMD EPYC).", "Our DFT code, r²SCAN single point with band energies, 3 runs (48 atoms, 18 k-points): from 11 s (bands at 10 k-points) to 32 s (bands at 66 k-points) on 16 vCPUs (AMD EPYC), summing to 72 s.", "Together these used 48 vCPU-minutes."]}}